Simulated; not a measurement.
{"formula": "RbCuPuCl5", "space_group": "C2/c", "property": "relaxed structure and formation energy", "method": {"name": "r²SCAN+rVV10", "program": "dft", "known_error": "On compounds of Pa to Cm in our tests, with or without rVV10, it missed over 50 measured formation enthalpies by 0.07 to 0.08 eV per atom and 147 volumes by 2.2% on average."}, "notes": ["A learned potential took the relaxation's first steps, and DFT finished it. No distortion of lower symmetry was looked for, except any that an order of spins or orbitals brings, so the crystal may be unstable against one.", "The values with spin–orbit coupling rest on a further run, with no atom moved and the spins started along c. All the others leave it out. With Pa to Cm we haven't tested the coupling's effect on the formation energy against measurement, and it can differ much between functionals and between programs.", "The hull is built from a list of measured and predicted phases of these elements, in the same method. Most of those were relaxed by a learned potential and then loosely by DFT, which in a few left the potential's cell as it was.", "In our tests the cohesive energies of 22 transition metals missed by 0.4 eV per atom on average, and a compound carries its elements' errors in proportion.", "In our tests the cohesive energies of Th to Cm missed by up to 1 eV per atom.", "The density takes Pu's mass number as 244.", "A label such as Cl1 counts that element's sites, in the structure's order.", "The formation energy is relative to bcc Rb, fcc Cu, distorted δ-Pu (not its usual form, antiferromagnetic in r²SCAN+rVV10, unlike the real metal) and Cl₂ molecules.", "Our list of phases has no other structure of this formula, so none was compared.", "r²SCAN binds monovalent Cu in halides too weakly against divalent Cu and the metal, by 0.3 to 0.5 eV for each Cu atom in our tests against measurement. So it makes the real CuCl, CuBr and CuI unstable, and halides with less Cu too stable.", "A partly filled 5f shell has several states in r²SCAN, and a calculation can end in one that is up to 0.1 eV per atom above the lowest, with another gap and another ranking of the magnetic orders.", "The moments on plutonium are the spins alone, without the orbital moment, which opposes the spin and is usually as large or larger. The real moments on plutonium, and their order, may be quite different, or they may vanish. With five 5f electrons plutonium's real moment is about 1 μB at most, and with six it is zero, so a larger spin here doesn't mean a larger real moment.", "Plutonium has no stable isotope, so this crystal is radioactive.", "r²SCAN+rVV10 can choose the wrong magnetic order, or give one to a crystal that really has none."], "caution": "Some of these results are doubtful; see the notes after them.", "structure": {"cell": {"a": 8.698, "b": 11.769, "c": 9.882, "beta": 111.28}, "sites": [["Rb", "4e", 0, 0.3632, 0.25], ["Cu", "4e", 0, 0.6913, 0.25], ["Pu", "4a", 0, 0, 0], ["Cl", "4e", 0, 0.0951, 0.25], ["Cl", "8f", 0.1171, 0.2067, 0.6145], ["Cl", "8f", 0.1879, 0.4188, 0.9344]], "relaxed_in": "r²SCAN+rVV10", "before_relaxation": {"source": "a calculated one from the Alexandria database", "space_group": "C2/c", "cell": {"a": 9.025, "b": 12.057, "c": 10.21, "beta": 113.23}, "sites": [["Rb", "4e", 0, 0.3486, 0.25], ["Cu", "4e", 0, 0.6909, 0.25], ["Pu", "4a", 0, 0, 0], ["Cl", "4e", 0, 0.0791, 0.25], ["Cl", "8f", 0.1036, 0.2059, 0.6125], ["Cl", "8f", 0.1902, 0.4274, 0.917]]}}, "values": {"formation_energy_eV_per_atom": -1.946, "energy_above_hull_meV_per_atom": 75, "cohesive_energy_eV_per_atom": 3.85, "band_gap_eV": 0.9, "gap_is_direct": false, "least_direct_gap_eV": 0.95, "density_g_per_cm3": 4.02, "volume_Å3_per_atom": 29.46, "magnetic_order": "ferromagnetic", "kind_of_order_is_decided_in_this_method": false, "net_moment_μB_per_formula_unit": 5.0, "formation_energy_with_spin_orbit_eV_per_atom": -1.931, "band_gap_with_spin_orbit_eV": 0.84, "dimensions_of_bonding": 3, "is_polar": false, "nearest_neighbours_Å": {"Cu–Cl": 2.29, "Pu–Cl": 2.71, "Rb–Cl": 3.16}, "neighbours": {"Rb": "9 Cl (5 at 3.16 to 3.23 and 4 at 3.84 to 4.07 Å) and 1 Cu at 3.86 Å", "Cu": "4 Cl (2 at 2.29 and 2 at 2.35 Å) [CuCl₄ tetrahedron, angles 100 to 117°]", "Pu": "6 Cl (2 at 2.71 and 4 at 2.72 Å) [PuCl₆ octahedron, angles 83 to 97°]", "Cl1": "2 Pu at 2.71 Å (131° apart) and 1 Rb at 3.16 Å", "Cl2": "1 Cu at 2.29 Å, 1 Pu at 2.72 Å and 2 Rb at 3.21 and 3.84 Å", "Cl3": "1 Cu at 2.35 Å, 1 Pu at 2.72 Å and 2 Rb at 3.23 and 4.07 Å"}, "lowest_mixture_of_other_formulas": [{"formula": "Rb2PuCl5", "space_group": "Pnma", "share_of_atoms": 0.5, "formation_energy_eV_per_atom": -2.468, "structure_is_from": "the Materials Project"}, {"formula": "PuCl3", "space_group": "P6_3/m", "share_of_atoms": 0.25, "formation_energy_eV_per_atom": -2.514, "structure_is_from": "the Materials Project"}, {"formula": "Cu3Cl4", "space_group": "I-42m", "share_of_atoms": 0.219, "formation_energy_eV_per_atom": -0.725, "structure_is_from": "OQMD"}, {"formula": "Cu", "share_of_atoms": 0.031}], "energy_above_that_mixture_meV_per_atom": 75}, "notes_on_the_results": {"notes": ["Through its 4 Cl, Cu shares corners with 4 Pu. Through its 6 Cl, Pu shares corners with 4 Cu and 2 Pu (Pu–Cl–Pu 131°). That count leaves out Rb.", "The magnetic order is undecided, since the lowest states are too close to rank with confidence.", "The gap depends on the order: in r²SCAN+rVV10 and on the same k-points, another state, with opposed spins and no net moment, has a gap that is 0.06 eV wider.", "The band gap is indirect, from the zone-boundary point k = (0.5, 0.5, 0) to the zone-boundary point k = (0, 1, 0). Both edges of the gap belong to the majority spin. The least direct gap within one spin lies at the zone-boundary point k = (0.5, 0.5, 0). r²SCAN puts the filled 5f levels of plutonium too high and the empty ones too low, so the real gap may be much wider than r²SCAN's, as it was by 1.5 to 2 eV in our tests of three dioxides. Here k is in the reciprocal axes of the conventional cell."]}, "run_times": {"relaxation_and_ground_state": ["The learned potential PET-OMat, first guess at the structure, which DFT may not use (16 atoms): 8 s on 4 vCPUs (Intel Xeon).", "r²SCAN+rVV10 single point, 16 runs (spin-polarised): from 55 s (16 atoms, 48 k-points, light settings) to 5.7 min (64 atoms, 12 k-points, light settings) on 16 vCPUs (Intel Xeon), summing to 37 min.", "r²SCAN+rVV10 relaxation (16 atoms, 45 k-points, spin-polarised, 8 steps): 7.1 min on 16 vCPUs (Intel Xeon).", "r²SCAN+rVV10 single point with band energies, 4 runs (16 atoms, spin-polarised): from 86 s (30 k-points, bands at 17 k-points) to 3.1 min (96 k-points, bands at 17 k-points) on 16 vCPUs (Intel Xeon), summing to 9.1 min.", "r²SCAN+rVV10+SOC single point with band energies (16 atoms, 30 k-points, bands at 17 k-points): 7.3 min on 16 vCPUs (Intel Xeon).", "Together these used 16 vCPU-hours."]}}